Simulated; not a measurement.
{"formula": "Na2IrO3", "space_group": "C2/m", "property": "the optical frequencies, with the atoms that move in each", "method": {"name": "lattice dynamics at Γ, starting from the crystal as relaxed in r²SCAN+rVV10", "program": "our DFT code", "run_in": "r²SCAN+rVV10", "as_run": ["Our DFT code calculated the vibrations at Γ from displacements in r²SCAN+rVV10, for the relaxed crystal, in its magnetic order."], "in_general": "The harmonic frequencies at the zone centre of the primitive cell are calculated in the ground state's own method and magnetic order, for a metal or an insulator. They leave out the longitudinal shift, anharmonicity and the rest of the zone, so they can't show that a crystal is stable. Against 15 or more crystals' measurements, r²SCAN's and HSE06's highest frequency was typically 2 or 3% off, more if soft. Our DFT code gives the force constants, or VASP the forces on displaced atoms, from which our own scripts take them. The scripts impose the crystal's symmetry and the acoustic sum rule, and find the modes.", "caveats": ["The ground state's runs didn't search the filling of the open d or f shell, so a state of lower energy, perhaps with a gap, may have been missed."]}, "notes": ["Our DFT code calculated the vibrations at Γ from displacements in r²SCAN+rVV10, for the relaxed crystal, in its magnetic order."], "structure": {"cell": {"a": 5.454, "b": 9.425, "c": 5.509, "beta": 109.63}, "sites": [["Na", "2a", 0, 0, 0], ["Na", "2d", 0, 0.5, 0.5], ["Na", "4g", 0, 0.3409, 0], ["Ir", "4h", 0, 0.167, 0.5], ["O", "4i", 0.2038, 0, 0.7081], ["O", "8j", 0.2456, 0.1844, 0.2933]], "relaxed_in": "r²SCAN+rVV10", "starting_structure": "a calculated one from the Materials Project"}, "values": {"lowest_optical_vibration_at_Γ_in_cm⁻¹": 130, "highest_vibration_at_Γ_without_the_longitudinal_shift_in_cm⁻¹": 577}, "notes_on_the_results": {"notes": ["Optical vibrations at Γ in cm⁻¹, each with the element that has the largest share of its kinetic energy: 130 (87% Na), 158 (87% Ir), 158 (88% Na), 158 (76% Na), 181 (92% Na), 196 (72% Ir), 200 (89% Ir), 206 (87% Na), 218 (87% Na), 237 (69% Na), 242 (63% Na), 255 (86% Na), 272 (88% Na), 274 (96% Na), 288 (89% Na), 376 (96% O), 378 (68% O), 379 (85% O), 399 (92% O), 401 (91% O), 422 (97% O), 429 (82% O), 442 (71% O), 453 (98% O), 457 (95% O), 457 (100% O), 465 (96% O), 487 (98% O), 491 (98% O), 502 (81% O), 523 (92% O), 524 (91% O), 577 (100% O).", "Each element's frequency in cm⁻¹, if one of its atoms moved in every primitive cell, all in step, with the other atoms held, as a root mean square over sites and directions: Na 242, Ir 211 and O 440. The root mean square of all the frequencies at Γ, with the three acoustic ones as zero, is 352 cm⁻¹."]}, "run_times": {"this_calculation": ["Our DFT code, r²SCAN+rVV10 finite-difference Γ-point phonons with their ground state (24 atoms, 384 k-points, spin-polarised): 2.0 h on 16 vCPUs (AMD EPYC)."]}}